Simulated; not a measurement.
{"formula": "LaTaAsO", "space_group": "P4/nmm", "property": "magnetic moments under pressure", "method": {"name": "r²SCAN, from cells of slightly less and more volume with the shape and atoms relaxed, at 0 K", "program": "dft", "known_error": "In our tests of r²SCAN on three strongly magnetic metals, the net moment's fall with pressure was within 12% of the measured one in two of them, but three times too small in YFe₂, and in 29 crystals whose d ln m/d ln V was 1 or more, another meta-GGA found no magnetic order in half, and typically differed by a factor of two in the rest."}, "notes": ["The values leave out spin–orbit coupling."], "caution": "Some of these results are doubtful; see the notes after them.", "values": {"log_moment_slope_with_log_volume": null, "hydrostatic_bulk_modulus_GPa": 99.3}, "structure": {"origin_choice": 2, "cell": {"a": 4.038, "c": 9.558}, "sites": [["La", "2c", 0.25, 0.25, 0.3702], ["Ta", "2a", 0.75, 0.25, 0], ["As", "2c", 0.25, 0.25, 0.8164], ["O", "2b", 0.75, 0.25, 0.5]], "relaxed_in": "r²SCAN", "starting_structure": "a calculated one from the Open Quantum Materials Database"}, "ground_state": {"method": "r²SCAN", "program": "dft", "energy_above_hull_meV_per_atom": 52, "magnetic_order": "ferromagnetic", "kind_of_order_is_decided_in_this_method": false}, "notes_on_the_results": {"notes": ["With 2% less and more volume (steps of 0.02 in ln V), and the shape and atoms relaxed, in the same magnetic order, the pressure changes by +2.07 and −1.90 GPa, which is a bulk modulus of 99.3 GPa. Each 1% of volume changes a by 0.23% and c by 0.55%.", "The moments are too weak for a slope, at 0.045 μB per atom. From the squeezed cell to the stretched one, the integral of the spin density's size is 0.027, 0.045 and 0.057 μB per atom.", "Its elastic constants didn't settle whether the structure is mechanically stable, and these results are for it with its symmetry kept.", "The remaining notes are on the crystal's structure and ground state.", "The magnetic order is undecided, since the lowest states are too close to rank with confidence. DFT often gives a metal weak moments that the real one lacks, so this one's may not be real."]}, "run_times": {"this_property": ["r²SCAN relaxation in a fixed cell, 7 runs (8 atoms, 576 k-points, spin-polarised, 3 steps): 32 to 40 s each on 16 vCPUs (Intel Xeon), summing to 4.3 min."]}}